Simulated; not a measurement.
{"formula": "Sb2Te2S", "space_group": "Pnma", "property": "electric field gradients and quadrupole couplings", "method": {"name": "r²SCAN+rVV10", "program": "dft", "known_error": "In our tests on 74 crystals, 83 quadrupole couplings of various elements lay typically 10% from the measured ones, and within 25% four times in five, though small ones can be far off."}, "notes": ["The gradients are for atoms at rest. Vzz is the tensor's principal value of largest size. A coupling is the size of eQVzz/h, for the isotope's tabulated quadrupole moment Q (Stone, IAEA, INDC(NDS)-0833, 2021). A site's number counts its element's sites in the structure's order.", "Spin–orbit coupling is left out, which can move the gradients at and beside Sb and Te. In our tests it moved some heavy elements' by next to nothing, and Bi's in Bi₂Se₃ by over half.", "The remaining notes are on the crystal's structure and ground state.", "Without spin–orbit coupling, a narrow gap in r²SCAN+rVV10 of a compound of Sb, Te, Hg or Tl can be too wide as well as too narrow."], "caution": "Some of these results are doubtful; see the notes after them.", "values": {"sites": {"Sb1": {"Vzz_1e21_V_per_m2": 9.97, "asymmetry": 0.85, "Vzz_axis": "along a", "isotope": "121Sb", "quadrupole_coupling_size_MHz": 131, "highest_NQR_line_MHz": 35.5}, "Sb2": {"Vzz_1e21_V_per_m2": -8.35, "asymmetry": 0.13, "Vzz_axis": "at 40° to its shortest bond (to S)", "isotope": "121Sb", "quadrupole_coupling_size_MHz": 110, "highest_NQR_line_MHz": 32.8}, "Te1": {"Vzz_1e21_V_per_m2": -29.9, "asymmetry": 0.1}, "Te2": {"Vzz_1e21_V_per_m2": -48.0, "asymmetry": 0.02}, "S": {"Vzz_1e21_V_per_m2": -14.5, "asymmetry": 0.62, "isotope": "33S", "quadrupole_coupling_size_MHz": 24.3, "highest_NQR_line_MHz": 12.9}}}, "structure": {"cell": {"a": 9.621, "b": 6.054, "c": 10.923}, "sites": [["Sb", "4c", 0.0629, 0.25, 0.2275], ["Sb", "4c", 0.174, 0.25, 0.5832], ["Te", "4c", 0.3692, 0.25, 0.0688], ["Te", "4c", 0.4574, 0.25, 0.6632], ["S", "4c", 0.2623, 0.25, 0.3717]], "relaxed_in": "r²SCAN+rVV10", "starting_structure": "a calculated one from the Alexandria database"}, "ground_state": {"method": "r²SCAN+rVV10", "program": "dft", "energy_above_hull_meV_per_atom": 69, "magnetic_order": "none"}, "notes_on_the_results": {"notes": ["By Löwdin's projections, Sb1's p orbital along the axis of Vzz holds 0.78 electrons, and the two across it 0.93 each on average; Sb2's p orbital along the axis of Vzz holds 0.92 electrons, and the two across it 0.89 each on average. These counts move charge from anions to cations, so they compare only between sites with like neighbours, and to about 0.03 electron. In our tests an imbalance of under 0.2 electron followed the gradient poorly.", "Where the asymmetry is near 1, Vzz's sign and axis say little.", "The remaining notes are on the crystal's structure and ground state.", "Another structure of this formula, one built by analogy with a form of Sb₂Te₂Se, in space group R-3m, whose strongest bonds, judged by their lengths, form layers, lies 67 meV per atom below the crystal.", "The ground state's band edges weren't searched for again with spin–orbit coupling, so its gap with that may be too wide."]}, "run_times": {"this_property": ["r²SCAN+rVV10 single point with electric field gradients (20 atoms, 60 k-points): 18 s on 16 vCPUs (AMD EPYC).", "r²SCAN+rVV10 single point (20 atoms, 60 k-points): 27 s on 16 vCPUs (AMD EPYC).", "Together these used 12 vCPU-minutes."]}}